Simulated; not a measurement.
{"material": "amorphous MgAl₂O₄", "defect": "interstitial F", "method": "These results are calculated by density functional theory, in the hybrid HSE06 unless a key names another functional. The film is modelled by 6 periodic cells, with no surface, which were chosen from 8 for a low energy and a wide gap. First the learned potential PET-MAD-S 1.6 quenched them from the melt at about 60 K/ps, with springs to keep hot anions from pairing. r²SCAN then aged each by keeping whichever of over 100 local disturbances lowered it, and r²SCAN+rVV10 relaxed it to zero stress. Plain r²SCAN then relaxed its atoms once more. Each site is a random hollow of a cell. The film only relaxes about the defect, and isn't melted or annealed with it, so an impurity that was there during growth may be bonded otherwise. The search can move the defect by a bond or more, and to another place at each charge. Our plane-wave PAW DFT code relaxed each charge at fixed volume and spin, first in r²SCAN (500 eV) from distorted starts and from the neighbouring charges' structures, and then in HSE06 (450 eV) from the best of those, at the k-point (¼, ¼, ¼), with Γ too for the band edges. Spin–orbit coupling and zero-point motion are left out. Charged cells have Kumagai and Oba's correction, and vertical levels that of Gake et al., both in our own code, with the film's dielectric constants from perturbation theory in r²SCAN, at Γ in one to three of its cells.", "known_error": "In our tests, mostly on vacancies, H and main-group guests in oxides and nitrides, a site's thermodynamic level in HSE06 moved by 0.05 eV in VASP at the same structures (root mean square), by 0.2 in a cell four times as large, and by 0.2 with 60% more starts, which moved a mean of six sites by 0.1. Most hardly moved, and a few by 1 eV or more. Those starts moved HSE06's vertical levels by 0.4 eV, and formation energies in both HSE06 and r²SCAN by 0.2, apart from two sites in Si₃N₄. Where we compared them, HSE06's gaps of such cells lay from about 1.5 eV under measured ones (SiO₂ and AlN) to about 1 over (Nb₂O₅), so whether a level near an edge is in a real film's gap isn't settled.", "check_against_measurements": "In HSE06, eleven vertical levels in amorphous oxides were 0.9 eV from measured absorption, photoemission and detrapping energies (root mean square), which misses our bar of 0.6, though an absorption also has the attraction that these leave out. The error in a change was 1.2 eV, against 2.1 for predicting none. HSE06's thermodynamic levels in two silicate glasses failed against redox potentials in melts: under 80% of pairs were in order, and changes were worse than predicting none. A melt compensates each charge and these cells don't, and the errors follow the defect's charge, by about 1 eV for each unit.", "definitions": "A level is the Fermi level at which two relaxed charges are equal in energy, whatever barrier lies between them. A vertical level keeps the atoms of its first charge, and has no attraction between electron and hole. Each method's edges are its own highest filled and lowest empty levels of the same cell with nothing added. They can be tail states, and they and the film's own traps can lie on the miscoordinated atoms that a fast quench leaves. U is the level at which a charge gains an electron less that at which it loses one. It is given only at sites where every carrier is on or beside the defect, so its mean needn't be the difference of the mean levels. A carrier counts as spread if under about half of it lies in a sphere of 15 atoms' volume. So small a cell can't hold a shallow, hydrogen-like state. A state with no unpaired electron is spin-restricted. Each method has its own state of each charge, which is the lowest that it found, except that one with a spread carrier has to be 0.7 eV lower to count, and one with a carrier trapped elsewhere 0.5 eV. Charges that weren't tried can be lower, as the film itself can trap further carriers. A bond is any contact within 0.45 Å of the covalent radii's sum that no third atom bridges at over 80°. Formation energies have the Fermi level at the method's own valence edge, and exchange atoms with F₂ molecules. They leave out what the glass itself gained, where undoing the defect shows a gain.", "charges_tried": ["0", "−1"], "sites": 6, "levels": [{"charges": "0/−1", "above_valence_edge_in_hse06_ev": {"mean": 0.86, "standard_deviation": 0.24, "sites": 6}, "below_conduction_edge_in_hse06_ev": {"mean": 4.32, "standard_deviation": 0.24, "sites": 6}, "above_valence_edge_by_site_in_hse06_ev": [1.02, 0.7, 1.11, 0.52, 1.06, 0.72], "above_valence_edge_where_all_carriers_are_on_or_beside_the_defect_in_hse06_ev": {"mean": 0.89, "standard_deviation": 0.25, "sites": 5}, "above_valence_edge_in_r2scan_ev": {"mean": 0.13, "standard_deviation": 0.22, "sites": 6}, "notes_on_hse06": ["At 5 of the 6 sites the spin changes on the atoms beside the F, and hardly on the F itself.", "At 1 of the 6 sites a carrier lies mainly on the film's atoms beyond the defect's first neighbours at charge 0, in a trap that the film has anyway or that the defect made."]}], "vertical_levels": [{"from_charge": "0", "to_charge": "−1", "above_valence_edge_in_hse06_ev": {"mean": 3.49, "standard_deviation": 0.54, "sites": 5}, "below_conduction_edge_in_hse06_ev": {"mean": 1.65, "standard_deviation": 0.53, "sites": 5}, "above_valence_edge_by_site_in_hse06_ev": [3.54, null, 4.29, 2.82, 3.23, 3.57], "notes_on_hse06": ["At 1 of the 6 sites there is no value, as a carrier lay away from the defect, the orbital nearest the gap wasn't the defect's, the changed state wasn't found on it, or a calculation failed. The mean leaves such sites out."]}], "states_in_hse06": [{"charge": "0", "sites_by_where_its_carriers_lie": {"on or beside the defect": 5, "some trapped elsewhere in the film": 1}, "sites_where_it_is_the_lowest_of_the_charges_tried_somewhere_in_the_gap": 6, "sites_by_unpaired_electrons": {"1": 6}, "sites_by_element_with_most_spin": {"O": 6}, "the_guests_spin_and_bonds_are_of": "the 5 of these sites with no carrier elsewhere", "spin_on_the_added_F_where_the_state_has_unpaired_electrons": {"mean": 0.03, "standard_deviation": 0.02, "sites": 5}, "bonds_of_the_added_F": {"Al": {"mean_number": 1.0, "mean_length_angstrom": 1.78}, "Mg": {"mean_number": 0.8, "mean_length_angstrom": 1.99}}, "formation_energy_in_hse06_ev": {"mean": -0.95, "standard_deviation": 0.15, "sites": 6}, "formation_energy_in_r2scan_ev": {"mean": -1.28, "standard_deviation": 0.21, "sites": 6}}, {"charge": "−1", "sites_where_it_is_the_lowest_of_the_charges_tried_somewhere_in_the_gap": 6, "sites_by_unpaired_electrons": {"0": 6}, "bonds_of_the_added_F": {"Mg": {"mean_number": 1.7, "mean_length_angstrom": 2.07}, "Al": {"mean_number": 0.8, "mean_length_angstrom": 1.86}}, "formation_energy_in_hse06_ev": {"mean": -0.09, "standard_deviation": 0.29, "sites": 6}, "formation_energy_in_r2scan_ev": {"mean": -1.15, "standard_deviation": 0.32, "sites": 6}}], "film": {"cells": 6, "atoms_in_a_cell": {"Al": 30, "Mg": 15, "O": 60}, "atoms_of_all_its_cells_by_number_of_bonds_in_r2scan": {"Al": {"4": 115, "5": 57, "6": 8}, "Mg": {"4": 20, "5": 57, "6": 13}, "O": {"2": 4, "3": 202, "4": 148, "5": 6}}, "density_in_r2scan_rvv10_g_per_cm3": 3.08, "static_dielectric_constant_in_r2scan": 8.49, "electronic_dielectric_constant_in_r2scan": 2.8, "gap_in_hse06_ev": 5.17, "gap_in_r2scan_ev": 4.1, "cells_found_to_trap_one_hole_stably_with_nothing_added_in_hse06": "6 of 6", "level_of_that_hole_above_valence_edge_in_hse06_ev": {"mean": 0.69, "standard_deviation": 0.19, "sites": 6}, "cells_found_to_trap_one_electron_stably_with_nothing_added_in_hse06": "1 of 6"}, "run_times": ["a batch of r²SCAN relaxations in our DFT code, 65 runs (105 to 106 atoms): 10 to 1,097 s each on 16 vCPUs (AMD EPYC).", "a batch of r²SCAN single points in our DFT code, 6 runs (105 atoms): 8 to 11 s each on 16 vCPUs (AMD EPYC).", "a batch of HSE06 relaxations in our DFT code, 25 runs (2 to 106 atoms): 12 to 814 s each on 16 vCPUs (AMD EPYC).", "a batch of HSE06 single points in our DFT code, 11 runs (105 to 106 atoms): 19 to 69 s each on 16 vCPUs (AMD EPYC)."]}